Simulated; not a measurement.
{"formula": "SrPt2As2", "space_group": "P2_1/c", "property": "orbital make-up of the electronic states", "method": {"name": "r²SCAN, with Löwdin's projections of the states", "program": "our DFT code", "known_error": "In our tests on 61 crystals, our DFT code and VASP agreed within 0.05 eV on a centre and 1 point on a share nine times in ten, but another choice of orbitals often changes a share by 10 to 60% of itself, and typically moves a centre by 0.1 eV, or by 0.3 for an early metal's d and 0.7 for a metal's p."}, "notes": ["Our DFT code projects the states on free atoms' orbitals, made orthogonal by Löwdin's method, and our own script averages over energy, so counts and shares are approximate.", "A shell's centre is the mean energy of the middle 80% of its filled states, over all its element's atoms, and its marks are the means around their 10% and 90% points. Its count includes its share of the bonds, so a formally empty shell has one too.", "Energies are from the Fermi level, and states are counted down to −12 eV, or −17 for As 4s and As 4p. A shell may have gaps between its marks, so its centre is a mean and needn't be a level. Weight in a distant band can pull a mark far out, and the centre too.", "Densities of states are of both spins, and are converged to about 5%, except beside narrow peaks and in dips. Those at the Fermi level are averaged over about 0.1 eV, so beside a steep edge they take in its tail.", "The rest of the states lies in shells that aren't named, such as most elements' outer s, or in no orbital, as between the atoms. Most metals' empty p shells aren't projected on, so their neighbours' counts and shares take in part of that weight.", "The empty d shell of Sr is projected on for the shares, and not for the counts.", "The d shell of Sr is wide enough to take in part of the neighbours' states, so its weight at the Fermi level can be too high.", "These states are calculated without spin–orbit coupling, which would split Pt 5d."], "structure": {"cell": {"a": 9.931, "b": 4.529, "c": 8.904, "beta": 90.67}, "sites": [["Sr", "4e", 0.2468, 0.2378, 0.1269], ["Pt", "4e", 0.1186, 0.7469, 0.374], ["Pt", "4e", 0.4982, 0.6673, 0.1423], ["As", "4e", -0.0013, 0.7446, 0.1232], ["As", "4e", 0.3718, 0.7009, 0.3868]], "relaxed_in": "r²SCAN", "starting_structure": "a calculated one from the Materials Project"}, "values": {"filled_shells": {"Pt 5d": {"electrons_per_atom": 9.0, "centre_eV": -3.66, "lower_mark_eV": -5.7, "upper_mark_eV": -1.6}, "As 4s": {"electrons_per_atom": 1.7, "centre_eV": -11.55, "lower_mark_eV": -13.0, "upper_mark_eV": -4.1}, "As 4p": {"electrons_per_atom": 3.7, "centre_eV": -4.16, "lower_mark_eV": -6.6, "upper_mark_eV": -0.7}}, "states_at_the_fermi_level_per_eV_per_atom": 0.56, "mean_states_per_eV_per_atom_in_ranges_from_the_fermi_level": {"−1.5 to 0 eV": 0.51, "−0.3 to 0 eV": 0.51, "0 to 0.3 eV": 0.39, "0 to 1.5 eV": 0.33}, "shares_at_the_fermi_level_percent": {"As 4p": 41, "Pt 5d": 32, "Sr 4d": 14, "As 4s": 5, "the rest": 9}, "states_at_the_fermi_level_per_eV_per_atom_of_its_element": {"Sr 4d": 0.38, "Pt 5d": 0.45, "As 4s": 0.069, "As 4p": 0.56}}, "ground_state": {"method": "r²SCAN", "program": "our DFT code", "energy_above_hull_meV_per_atom": 65, "magnetic_order": "none"}, "notes_on_the_results": {"notes": ["Within 1.5 eV of the Fermi level the density of states, per eV and atom and averaged over about 0.1 eV, is highest (0.67) at −1.40 eV. Within 1.5 eV of the Fermi level it is lowest (0.24) at +0.30 eV."]}, "run_times": {"this_property": ["Our DFT code, r²SCAN single point with density of states, 2 runs (20 atoms, 128 k-points, 840-point k-mesh for the density of states): 2.1 to 3.5 min each on 16 vCPUs (AMD EPYC).", "Of these, the runs added for the analysis of the shells (methods run: r²SCAN) used 57 vCPU-minutes.", "Of these, the runs added for the analysis of the Fermi level (methods run: r²SCAN) used 34 vCPU-minutes.", "A calculation may also rest on runs that weren't added for it."]}}